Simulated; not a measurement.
{"formula": "CaCr2O4", "space_group": "Fd-3m", "property": "relaxed structure and formation energy", "method": {"name": "r²SCAN+U (U = 1 eV on Cr)", "program": "dft", "known_error": "On oxides and halides with a U in our tests, it missed measured formation enthalpies by 0.03 eV per atom and volumes by 1% on average. Its competing phases and elements may have used any of our builds. Put on one zero, their energies agreed within 0.13 meV per atom in nine of ten, but about one magnetic run in fifty ended in another state."}, "notes": ["A learned potential took the relaxation's first steps, and DFT finished it. No distortion of lower symmetry was looked for, except any that an order of spins or orbitals brings, so the crystal may be unstable against one.", "The hull is built from a list of measured and predicted phases of these elements, in the same method. Most of those were relaxed by a learned potential and then loosely by DFT, which in a few left the potential's cell as it was.", "The energies of the metals with a U, and of O₂, F₂ and Cl₂, each have a shift that is fitted to measured formation enthalpies.", "The formation energy is relative to fcc Ca, Cr's fitted energy and O₂'s fitted energy.", "The relaxed crystal is itself among the listed phases, one from the Materials Project.", "In our tests on oxides, the gap in r²SCAN with a U missed measured ones by 0.5 eV on average, and was about as often too wide as too narrow.", "r²SCAN+U can choose the wrong magnetic order, or give one to a crystal that really has none."], "values": {"formation_energy_eV_per_atom": -2.641, "energy_above_hull_meV_per_atom": 67, "band_gap_eV": 2.83, "gap_is_direct": false, "least_direct_gap_eV": 3.02, "density_g_per_cm3": 4.21, "volume_Å3_per_atom": 11.73, "magnetic_order": "ferromagnetic", "kind_of_order_is_decided_in_this_method": true, "net_moment_μB_per_formula_unit": 6.0, "dimensions_of_bonding": 3, "is_polar": false, "nearest_neighbours_Å": {"Cr–O": 2.02, "Ca–O": 2.17}, "neighbours": {"Ca": "4 O at 2.17 Å [CaO₄ tetrahedron]", "Cr": "6 O at 2.02 Å [CrO₆ octahedron, angles 80 to 100°]", "O": "3 Cr at 2.02 Å and 1 Ca at 2.17 Å"}, "shortest_distances_of_other_pairs_Å": {"Cr–Cr": 3.07, "Ca–Cr": 3.6, "Ca–Ca": 3.76}, "lowest_mixture_of_other_formulas": [{"formula": "Cr2O3", "space_group": "R-3c", "share_of_atoms": 0.714, "formation_energy_eV_per_atom": -2.375, "structure_is_from": "the Materials Project"}, {"formula": "CaO", "space_group": "Fm-3m", "share_of_atoms": 0.286, "formation_energy_eV_per_atom": -3.293, "structure_is_from": "the Materials Project"}], "energy_above_that_mixture_meV_per_atom": -4}, "measured": ["Measured on CaCr2O4 (phase not stated): density 4.8 g/cm³ (pycnometry).", "Measured on CaCr2O4 (Pnma): formation enthalpy -1830 kJ/mol (298 K, thermochemical tables).", "Measured on CaCr2O4 (phase not stated): formation enthalpy -2.709 eV/atom (298 K).", "Measured on CaCr2O4 (phase not stated): formation enthalpy -1830 kJ/mol (298 K).", "Measured on CaCr2O4 (Pmmn): volume 11.79 Å³/atom (diffraction)."], "structure": {"origin_choice": 2, "cell": {"a": 8.694}, "sites": [["Ca", "8a", 0.125, 0.125, 0.125], ["Cr", "16d", 0.5, 0.5, 0.5], ["O", "32e", 0.2692, 0.2692, 0.2692]], "relaxed_in": "r²SCAN+U (U = 1 eV on Cr)", "before_relaxation": {"source": "a calculated one from the Open Quantum Materials Database", "space_group": "Fd-3m", "origin_choice": 2, "cell": {"a": 8.733}, "sites": [["Ca", "8a", 0.125, 0.125, 0.125], ["Cr", "16d", 0.5, 0.5, 0.5], ["O", "32e", 0.2682, 0.2682, 0.2682]]}}, "notes_on_the_results": {"notes": ["Through its 4 O, Ca shares corners with 12 Cr. Through its 6 O, Cr shares edges with 6 Cr, and corners with 6 Ca.", "The crystal lies 67 meV per atom above another structure of this formula, a measured one (COD 2002210) in space group Pnma. That structure has a formation energy of −2.708 eV per atom and 10.2 Å³ per atom, and is listed with 28 atoms in its primitive cell. On its own mesh of k-points, that structure's gap is 3.2 eV in r²SCAN+U (a full calculation may find another magnetic order, and a gap that differs by about 1 eV).", "Occupations of the d shells' natural orbitals, out of 1 for each spin, with U = 1 eV on Cr: Cr, majority 0.99 × 2, 0.98, 0.31 × 2 and minority 0.23 × 2, 0.09, 0.08 × 2.", "The band gap is indirect, from L to X. Both edges of the gap belong to the majority spin. The least direct gap within one spin lies at X."]}, "run_times": {"relaxation_and_ground_state": ["The learned potential PET-OMat, first guess at the structure, which DFT may not use (14 atoms): 10 s on 4 vCPUs (AMD EPYC).", "r²SCAN+U single point, 9 runs: from 3 s (14 atoms, 4×4×4 k-mesh, light settings) to 21 s (28 atoms, 32 k-points, spin-polarised, light settings) on 4 vCPUs (AMD EPYC), summing to 98 s.", "r²SCAN+U single point (28 atoms, 108 k-points, spin-polarised): 14 s on 16 vCPUs (AMD EPYC).", "r²SCAN+U relaxation (14 atoms, 4×4×4 k-mesh, spin-polarised, 5 steps): 15 s on 4 vCPUs (AMD EPYC).", "r²SCAN+U relaxation (28 atoms, 32 k-points, spin-polarised, 5 steps): 21 s on 16 vCPUs (AMD EPYC).", "r²SCAN+U single point with band energies, 3 runs (14 atoms, 6×6×6 k-mesh, spin-polarised): from 8 s (bands at 6 k-points) to 20 s (bands at 32 k-points) on 4 vCPUs (AMD EPYC), summing to 47 s.", "Together these used 21 vCPU-minutes."]}}